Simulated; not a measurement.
{"formula": "Hf3Rh4Cu", "space_group": "Pmmm", "property": "relaxed structure and formation energy", "method": {"name": "r²SCAN", "program": "dft", "known_error": "On alloys and other crystals with few anions or none in our tests, it missed measured formation enthalpies by 0.05 eV per atom and volumes by 1.5% on average. Its competing phases and elements may have used any of our builds. Put on one zero, their energies agreed within 0.13 meV per atom in nine of ten, but about one magnetic run in fifty ended in another state."}, "notes": ["A learned potential took the relaxation's first steps, and DFT finished it. No distortion of lower symmetry was looked for, except any that an order of spins or orbitals brings, so the crystal may be unstable against one.", "The values with spin–orbit coupling rest on a further run, with no atom moved. All the others leave it out.", "The hull is built from a list of measured and predicted phases of these elements, in the same method. Most of those were relaxed by a learned potential and then loosely by DFT, which in a few left the potential's cell as it was.", "In our tests the cohesive energies of 22 transition metals missed by 0.4 eV per atom on average, and a compound carries its elements' errors in proportion.", "The states at the Fermi level are averaged over about 0.1 eV.", "A label such as Hf1 counts that element's sites, in the structure's order.", "The formation energy is relative to hcp Hf, fcc Rh and fcc Cu.", "Our list of phases has no other structure of this formula, so none was compared."], "values": {"formation_energy_eV_per_atom": -0.845, "energy_above_hull_meV_per_atom": 0, "cohesive_energy_eV_per_atom": 6.44, "band_gap_eV": 0.0, "states_at_fermi_level_per_eV_per_atom": 0.28, "unenhanced_sommerfeld_coefficient_mJ_per_K2_per_mol_of_atoms": 0.65, "density_g_per_cm3": 13.14, "volume_Å3_per_atom": 15.96, "magnetic_order": "none", "formation_energy_with_spin_orbit_eV_per_atom": -0.849, "band_gap_with_spin_orbit_eV": 0.0, "states_at_fermi_level_with_spin_orbit_per_eV_per_atom": 0.28, "dimensions_of_bonding": 3, "is_polar": false, "nearest_neighbours_Å": {"Hf–Rh": 2.61, "Rh–Cu": 2.75}, "neighbours": {"Hf1": "8 Rh (4 at 2.75 and 4 at 2.80 Å) and 6 Hf (4 at 3.17 and 2 at 3.51 Å)", "Hf2": "8 Rh (2 at 2.61, 4 at 2.75 and 2 at 2.94 Å), 2 Cu at 2.87 Å and 4 Hf (2 at 3.17 and 2 at 3.51 Å)", "Rh1": "8 Hf (4 at 2.75 and 4 at 2.94 Å) and 4 Rh at 3.04 Å [distorted cuboctahedron]", "Rh2": "4 Hf at 2.61 Å, 4 Cu at 2.75 Å and 4 Rh at 2.99 Å [cuboctahedron]", "Rh3": "2 Cu at 2.75 Å, 6 Hf (4 at 2.75 and 2 at 2.80 Å) and 4 Rh (2 at 2.99 and 2 at 3.04 Å) [cuboctahedron]", "Cu": "8 Rh at 2.75 Å and 4 Hf at 2.87 Å [cuboctahedron]"}, "shortest_distances_of_other_pairs_Å": {"Cu–Cu": 3.51}, "lowest_mixture_of_other_formulas": [{"formula": "Hf2Rh3", "space_group": "C2/m", "share_of_atoms": 0.625, "formation_energy_eV_per_atom": -0.948, "structure_is_by_analogy": true}, {"formula": "HfRhCu2", "space_group": "I4/mmm", "share_of_atoms": 0.25, "formation_energy_eV_per_atom": -0.478, "structure_is_from": "Alexandria"}, {"formula": "HfRh", "space_group": "Cmcm", "share_of_atoms": 0.125, "formation_energy_eV_per_atom": -0.946, "structure_is_by_analogy": true}], "energy_above_that_mixture_meV_per_atom": -15}, "structure": {"cell": {"a": 3.51, "b": 4.232, "c": 8.595}, "sites": [["Hf", "1a", 0, 0, 0], ["Hf", "2r", 0, 0.5, 0.2747], ["Rh", "1f", 0.5, 0.5, 0], ["Rh", "1h", 0.5, 0.5, 0.5], ["Rh", "2s", 0.5, 0, 0.2539], ["Cu", "1c", 0, 0, 0.5]], "relaxed_in": "r²SCAN", "before_relaxation": {"source": "a guess, made by putting other elements into another crystal's structure, and relaxing or resizing it with learned potentials", "space_group": "Pmmm", "cell": {"a": 3.541, "b": 4.196, "c": 8.602}, "sites": [["Hf", "1a", 0, 0, 0], ["Hf", "2r", 0, 0.5, 0.2763], ["Rh", "1f", 0.5, 0.5, 0], ["Rh", "1h", 0.5, 0.5, 0.5], ["Rh", "2s", 0.5, 0, 0.2535], ["Cu", "1c", 0, 0, 0.5]]}}, "notes_on_the_results": {"notes": ["The relaxed crystal is itself among the listed phases, one built by analogy with a form of Rh₄CuAl₃.", "No lower state came from starting with parallel spins."]}, "run_times": {"relaxation_and_ground_state": ["The learned potential PET-MAD, first guess at the structure, which DFT may not use (8 atoms): 18 s on 4 vCPUs (AMD EPYC).", "r²SCAN single point, 5 runs (8 atoms): from 8 s (252 k-points, light settings) to 25 s (640 k-points) on 4 vCPUs (AMD EPYC), summing to 82 s.", "r²SCAN relaxation, 2 runs (8 atoms): 11 s (288 k-points, 6 steps) and 17 s (640 k-points, 5 steps) on 16 vCPUs (AMD EPYC).", "r²SCAN single point with band energies (8 atoms, 336 k-points, bands at 310 k-points): 11 s on 16 vCPUs (AMD EPYC).", "r²SCAN single point with density of states (8 atoms, 160 k-points, 1,280-point k-mesh for the density of states): 27 s on 4 vCPUs (AMD EPYC).", "r²SCAN+SOC single point with density of states (8 atoms, 160 k-points, 1,280-point k-mesh for the density of states): 30 s on 16 vCPUs (AMD EPYC).", "Together these used 27 vCPU-minutes."]}}